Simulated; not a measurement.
{"formula": "Li4US5", "space_group": "I4/m", "property": "orbital make-up of the electronic states", "method": {"name": "r²SCAN, with Löwdin's projections of the states", "program": "our DFT code", "known_error": "In our tests on 61 crystals, our DFT code and VASP agreed within 0.05 eV on a centre and 1 point on a share nine times in ten, but another choice of orbitals often changes a share by 10 to 60% of itself, and typically moves a centre by 0.1 eV, or by 0.3 for an early metal's d and 0.7 for a metal's p."}, "notes": ["Our DFT code projects the states on free atoms' orbitals, made orthogonal by Löwdin's method, and our own script averages over energy, so counts and shares are approximate.", "A shell's centre is the mean energy of the middle 80% of its filled states, over all its element's atoms, and its marks are the means around their 10% and 90% points. Its count includes its share of the bonds, so a formally empty shell has one too.", "Energies are from the valence-band top, and states are counted down to −12 eV, or −17 for U 6d and S 3p. A shell may have gaps between its marks, so its centre is a mean and needn't be a level. Weight in a distant band can pull a mark far out, and the centre too.", "In reality the 5f states of U are much changed by spin–orbit coupling and by correlation, which are left out, so their figures are only a rough guide.", "The shares of the highest filled and the lowest empty state are means over any states that are degenerate with them. Those within 0.3 eV can differ, since a flatter band nearby can outweigh that state.", "The rest of the states lies in shells that aren't named, such as most elements' outer s, or in no orbital, as between the atoms. Most metals' empty p shells aren't projected on, so their neighbours' counts and shares take in part of that weight.", "The d shell of U is wide enough to take in part of the neighbours' states, so its weight in the filled states can be too high.", "The remaining notes are on the crystal's structure and ground state.", "The gap in r²SCAN is typically 20 to 30% too narrow, by our tests.", "With spin–orbit coupling a gap in r²SCAN is usually too narrow, so it needn't be nearer the real one than the gap without."], "values": {"filled_shells": {"U 6d": {"electrons_per_atom": 3.0, "centre_eV": null, "lower_mark_eV": null, "upper_mark_eV": -1.5}, "U 5f": {"electrons_per_atom": 2.8, "centre_eV": -1.13, "lower_mark_eV": -2.3, "upper_mark_eV": -0.5}, "S 3p": {"electrons_per_atom": 4.7, "centre_eV": -1.68, "lower_mark_eV": -3.2, "upper_mark_eV": -0.3}}, "shares_within_0.3_eV_of_the_valence_band_top_percent": {"S 3p": 93, "U 5f": 4, "U 6d": 1, "the rest": 2}, "shares_within_0.3_eV_of_the_conduction_band_bottom_percent": {"U 5f": 94, "S 3p": 4, "the rest": 1}, "shares_of_the_highest_filled_state_percent": {"S 3p": 90, "U 5f": 8, "the rest": 2}, "shares_of_the_lowest_empty_state_percent": {"U 5f": 99, "the rest": 1}}, "structure": {"cell": {"a": 8.292, "c": 5.298}, "sites": [["Li", "8h", 0.199, 0.3897, 0], ["U", "2a", 0, 0, 0], ["S", "2b", 0, 0, 0.5], ["S", "8h", 0.0896, 0.7118, 0]], "relaxed_in": "r²SCAN", "starting_structure": "a calculated one from the Alexandria database"}, "ground_state": {"method": "r²SCAN", "program": "our DFT code", "energy_above_hull_meV_per_atom": 22, "magnetic_order": "none"}, "notes_on_the_results": {"notes": ["Part of U 6d lies far down, among the s bands, which pull its lower mark down to −11.6 eV, and can pull its centre too, which comes out at −4.45 eV, so neither is given as a value."]}, "run_times": {"this_property": ["Our DFT code, r²SCAN single point with density of states (10 atoms, 6×6×6 k-mesh, 13×13×13 k-mesh for the density of states): 16 s on 16 vCPUs (Intel Xeon)."]}}